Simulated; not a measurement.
{"formula": "NH4B3O5", "space_group": "C2/c", "property": "phonon spectrum", "method": {"name": "harmonic phonons by finite displacements in r²SCAN", "program": "The DFT code for the forces and phonopy 4.13 for the interpolation, with our own scripts for the force constants and sums", "known_error": "In our tests of r²SCAN on insulators without moments, the highest optical frequency at Γ, without any longitudinal shift, was typically 1.3% from the measured one (91 crystals) and the entropy at 298 K 1.2% (62), with nine in ten within about 6 and 4%, but one soft polar mode was 30% too low."}, "notes": ["The force constants are from frozen waves at 6 distinct wavevectors, on a superlattice that is at least 13 Å across.", "The LO–TO splitting is from Born charges and ε∞ found by perturbation theory with r²SCAN.", "The optical frequencies at Γ are without the shift of the longitudinal modes.", "The sums over the modes are given whether or not the crystal survives to each temperature, and leave out anharmonicity and thermal expansion.", "An instability between the calculated wavevectors could be missed, as could a weak one to a uniform strain.", "The Debye temperature is that of a Debye spectrum with the same mean frequency, and can lie far from the usual one, which rests on the sound waves.", "The dispersion's lines are in the reciprocal axes of the conventional cell, and run from Γ up to the wave that doubles the primitive cell. A point with * is interpolated, which is least sure for the lowest branches, and can make a real mode imaginary. At ζ = 0 the longitudinal modes have their shift for that direction. Only the lowest and the highest modes are listed, and … stands for the rest.", "Wavevectors q are in the reciprocal axes of the conventional cell.", "The remaining notes are on the crystal's structure and ground state.", "The gap in r²SCAN is typically 20 to 30% too narrow, by our tests."], "structure": {"cell": {"a": 9.799, "b": 8.806, "c": 9.233, "beta": 103.15}, "sites": [["N", "8f", 0.0842, 0.153, 0.4495], ["H", "8f", 0.0057, 0.1847, 0.5017], ["H", "8f", 0.0607, 0.0632, 0.3785], ["H", "8f", 0.1082, 0.246, 0.3913], ["H", "8f", 0.1744, 0.123, 0.5261], ["B", "8f", 0.0727, 0.4603, 0.9326], ["B", "8f", 0.1777, 0.2463, 0.8192], ["B", "8f", 0.2028, 0.4976, 0.2317], ["O", "8f", 0.0818, 0.492, 0.0956], ["O", "8f", 0.0897, 0.3005, 0.9052], ["O", "8f", 0.1548, 0.4443, 0.3614], ["O", "8f", 0.1847, 0.0926, 0.8024], ["O", "8f", 0.25, 0.1552, 0.2483]], "relaxed_in": "r²SCAN", "starting_structure": "a calculated one from the Materials Project"}, "values": {"has_imaginary_modes": false, "highest_frequency_cm-1": 3473, "optical_frequencies_at_gamma_cm-1": [111, 120, 126, 128, 141, 148, 159, 176, 178, 189, 191, 201, 204, 206, 209, 214, 231, 242, 243, 247, 252, 255, 257, 268, 281, 287, 298, 304, 308, 314, 315, 322, 336, 343, 345, 352, 364, 383, 386, 393, 398, 420, 438, 441, 462, 478, 479, 480, 491, 496, 497, 499, 506, 511, 524, 527, 543, 550, 573, 574, 582, 606, 613, 631, 656, 657, 664, 674, 675, 680, 698, 701, 701, 731, 736, 747, 755, 765, 766, 780, 791, 835, 839, 841, 851, 853, 879, 905, 957, 957, 971, 982, 987, 991, 998, 1008, 1016, 1029, 1034, 1054, 1086, 1088, 1101, 1135, 1171, 1179, 1180, 1201, 1211, 1309, 1320, 1338, 1338, 1365, 1370, 1400, 1401, 1446, 1448, 1451, 1452, 1469, 1477, 1481, 1513, 1527, 1530, 1537, 1545, 1718, 1722, 1731, 1739, 1748, 1753, 1755, 1756, 3137, 3142, 3145, 3146, 3161, 3162, 3163, 3166, 3207, 3212, 3215, 3229, 3447, 3448, 3459, 3463], "highest_longitudinal_frequency_at_gamma_cm-1": 3473, "frequencies_at_zone_boundary_cm-1": {"q = (1/2, 1/2, 0)": [56, 87, 101, 110, 127, 138, 147, 161, 166, 170, 178, 183, 194, 196, 201, 202, 209, 211, 221, 231, 233, 240, 249, 249, 254, 254, 264, 277, 283, 288, 293, 305, 306, 322, 328, 338, 339, 344, 348, 363, 378, 401, 407, 416, 418, 430, 440, 449, 462, 463, 478, 478, 495, 500, 506, 516, 523, 531, 535, 536, 538, 564, 597, 601, 607, 627, 631, 637, 642, 652, 666, 677, 678, 689, 699, 700, 726, 728, 738, 760, 767, 770, 774, 778, 810, 834, 851, 864, 892, 927, 928, 952, 955, 966, 983, 986, 997, 1001, 1004, 1011, 1020, 1044, 1084, 1097, 1101, 1134, 1150, 1155, 1167, 1191, 1209, 1216, 1316, 1317, 1328, 1336, 1387, 1391, 1402, 1435, 1439, 1449, 1456, 1458, 1466, 1491, 1498, 1498, 1520, 1528, 1552, 1557, 1712, 1719, 1727, 1735, 1747, 1757, 1757, 1764, 3140, 3144, 3147, 3149, 3159, 3160, 3162, 3183, 3205, 3213, 3222, 3240, 3448, 3448, 3459, 3467], "q = (1, 0, 0)": [66, 87, 105, 108, 120, 134, 138, 144, 160, 163, 169, 176, 185, 187, 198, 210, 212, 220, 223, 226, 235, 244, 250, 251, 252, 258, 258, 278, 280, 298, 304, 307, 312, 323, 336, 337, 341, 349, 350, 352, 360, 380, 419, 426, 427, 443, 446, 448, 453, 472, 485, 493, 499, 503, 503, 511, 521, 529, 535, 542, 542, 551, 572, 580, 611, 630, 631, 638, 643, 659, 670, 670, 684, 693, 698, 716, 720, 722, 732, 759, 759, 765, 777, 794, 795, 828, 857, 873, 900, 900, 940, 953, 968, 973, 993, 1005, 1006, 1007, 1007, 1021, 1024, 1040, 1042, 1068, 1072, 1144, 1152, 1157, 1163, 1191, 1209, 1236, 1314, 1329, 1345, 1356, 1363, 1373, 1408, 1434, 1437, 1450, 1455, 1459, 1467, 1492, 1493, 1495, 1514, 1518, 1552, 1574, 1707, 1717, 1722, 1739, 1742, 1759, 1760, 1767, 3138, 3145, 3148, 3148, 3158, 3158, 3172, 3180, 3213, 3213, 3223, 3235, 3447, 3448, 3459, 3465], "q = (0, 0, 1/2)": [79, 79, 88, 88, 118, 118, 135, 135, 155, 155, 165, 165, 185, 185, 199, 199, 213, 213, 217, 217, 233, 233, 266, 266, 276, 276, 280, 280, 282, 282, 311, 311, 313, 313, 328, 328, 342, 342, 358, 358, 381, 381, 389, 389, 424, 424, 456, 456, 464, 464, 488, 488, 497, 497, 503, 503, 526, 526, 531, 531, 566, 566, 582, 582, 619, 619, 629, 629, 655, 655, 678, 678, 689, 689, 720, 720, 735, 735, 754, 754, 776, 776, 793, 793, 822, 822, 856, 856, 878, 878, 937, 937, 975, 975, 986, 986, 998, 998, 1026, 1026, 1043, 1043, 1072, 1072, 1097, 1097, 1153, 1153, 1183, 1183, 1206, 1206, 1326, 1326, 1340, 1340, 1367, 1367, 1403, 1403, 1446, 1446, 1460, 1460, 1470, 1470, 1500, 1500, 1528, 1528, 1545, 1545, 1720, 1720, 1736, 1736, 1750, 1750, 1756, 1756, 3143, 3143, 3145, 3145, 3161, 3161, 3165, 3165, 3209, 3209, 3231, 3231, 3449, 3449, 3461, 3461], "q = (1/2, 1/2, 1/2)": [89, 93, 121, 123, 123, 137, 146, 152, 161, 169, 170, 186, 189, 194, 196, 198, 206, 208, 220, 236, 236, 241, 251, 255, 260, 266, 269, 276, 282, 291, 295, 310, 311, 315, 317, 329, 335, 348, 353, 357, 368, 385, 407, 412, 425, 431, 437, 449, 464, 466, 477, 479, 491, 502, 506, 511, 524, 532, 536, 540, 551, 572, 576, 597, 607, 621, 631, 642, 643, 644, 667, 676, 681, 695, 696, 710, 727, 733, 757, 758, 769, 771, 787, 796, 801, 802, 840, 872, 891, 918, 935, 951, 959, 969, 982, 990, 1000, 1003, 1008, 1008, 1027, 1031, 1081, 1105, 1114, 1123, 1150, 1152, 1182, 1191, 1192, 1212, 1309, 1324, 1325, 1339, 1388, 1391, 1411, 1412, 1447, 1449, 1457, 1458, 1467, 1486, 1495, 1509, 1524, 1535, 1547, 1556, 1712, 1717, 1728, 1736, 1746, 1755, 1756, 1764, 3140, 3143, 3146, 3151, 3158, 3161, 3162, 3183, 3204, 3216, 3218, 3239, 3448, 3448, 3463, 3463], "q = (1, 0, 1/2)": [89, 89, 102, 102, 125, 125, 148, 148, 170, 170, 179, 179, 186, 186, 191, 191, 220, 220, 227, 227, 236, 236, 249, 249, 254, 254, 269, 269, 304, 304, 312, 312, 319, 319, 327, 327, 332, 332, 350, 350, 366, 366, 412, 412, 439, 439, 442, 442, 471, 471, 488, 488, 506, 506, 515, 515, 527, 527, 538, 538, 543, 543, 574, 574, 598, 598, 638, 638, 658, 658, 678, 678, 692, 692, 700, 700, 721, 721, 760, 760, 769, 769, 787, 787, 808, 808, 842, 842, 910, 910, 937, 937, 974, 974, 997, 997, 1004, 1004, 1024, 1024, 1030, 1030, 1046, 1046, 1122, 1122, 1151, 1151, 1180, 1180, 1221, 1221, 1314, 1314, 1359, 1359, 1368, 1368, 1416, 1416, 1447, 1447, 1456, 1456, 1481, 1481, 1496, 1496, 1516, 1516, 1563, 1563, 1712, 1712, 1727, 1727, 1755, 1755, 1761, 1761, 3142, 3142, 3148, 3148, 3158, 3158, 3176, 3176, 3213, 3213, 3228, 3228, 3448, 3448, 3462, 3462]}, "dispersion_cm-1": {"(ζ, 0, 0)": {"ζ = 0": [0, 0, 0, 111, 120, 126, 138, 141, 148, 159, 176, 188, 191, 194, 201, 204, 206, "…", 3236, 3447, 3448, 3459, 3463], "ζ = 1/2*": [59, 80, 93, 114, 118, 122, 133, 134, 164, 167, 169, 177, 178, 189, 193, "…", 3237, 3447, 3448, 3459, 3464], "ζ = 1": [66, 87, 105, 108, 120, 134, 138, 144, 160, 163, 169, 176, 185, 187, 198, "…", 3235, 3447, 3448, 3459, 3465]}, "(0, ζ, 0)": {"ζ = 0": [0, 0, 0, 111, 121, 126, 128, 141, 148, 161, 176, 178, 189, 191, 204, 206, 209, "…", 3248, 3447, 3448, 3459, 3473], "ζ = 1/2*": [51, 99, 110, 113, 127, 130, 153, 153, 164, 165, 180, 184, 187, 192, 192, "…", 3239, 3447, 3449, 3459, 3469], "ζ = 1": [66, 87, 105, 108, 120, 134, 138, 144, 160, 163, 169, 176, 185, 187, 198, "…", 3235, 3447, 3448, 3459, 3465]}, "(0, 0, ζ)": {"ζ = 0": [0, 0, 0, 111, 120, 126, 130, 141, 148, 159, 176, 184, 191, 192, 201, 204, 206, "…", 3233, 3448, 3451, 3459, 3463], "ζ = 1/4*": [44, 45, 78, 108, 115, 119, 128, 138, 141, 165, 166, 186, 187, 196, 199, "…", 3233, 3449, 3451, 3460, 3463], "ζ = 1/2": [79, 79, 88, 88, 118, 118, 135, 135, 155, 155, 165, 165, 185, 185, 199, 199, 213, 213, 217, 217, 233, 233, 266, 266, 276, 276, 280, 280, 282, 282, "…", 3165, 3165, 3209, 3209, 3231, 3231, 3449, 3449, 3461, 3461]}}, "density_of_states": {"bin_width_cm-1": 200, "percent_of_modes": [9, 18, 14, 13, 8, 9, 5, 9, 5, 0, 0, 0, 0, 0, 0, 5, 3, 3]}, "mean_frequency_cm-1": 1013, "mean_frequency_by_element_cm-1": {"N": 637, "H": 1739, "B": 873, "O": 590}, "debye_temperature_of_the_mean_frequency_K": 1943, "widest_gap_cm-1": 1370, "branch_groups": [{"branches": 112, "range_cm-1": [0, 1236], "kinetic_energy_percent": {"O": 52, "B": 27, "H": 13}}, {"branches": 20, "range_cm-1": [1303, 1574], "kinetic_energy_percent": {"H": 53, "B": 29, "O": 11}}, {"branches": 8, "range_cm-1": [1707, 1767], "kinetic_energy_percent": {"H": 99}}, {"branches": 8, "range_cm-1": [3137, 3196], "kinetic_energy_percent": {"H": 94}}, {"branches": 4, "range_cm-1": [3204, 3248], "kinetic_energy_percent": {"H": 93}}, {"branches": 2, "range_cm-1": [3447, 3452], "kinetic_energy_percent": {"H": 93}}, {"branches": 2, "range_cm-1": [3459, 3473], "kinetic_energy_percent": {"H": 93}}], "zero_point_energy_meV_per_atom": 188.3, "vibrational_free_energy_meV_per_atom": {"50 K": 188, "100 K": 188, "200 K": 184, "298 K": 177, "600 K": 134, "1000 K": 38}, "vibrational_entropy_J_per_K_mol_atoms": {"50 K": 0.3, "100 K": 1.6, "200 K": 5.2, "298 K": 8.7, "600 K": 18.3, "1000 K": 27.8}, "isochoric_heat_capacity_J_per_K_mol_atoms": {"50 K": 0.9, "100 K": 3.2, "200 K": 7.3, "298 K": 10.6, "600 K": 16.7, "1000 K": 20.3}, "isochoric_specific_heat_at_298_K_J_per_g_K": 1.05, "mean_on_site_force_constant_N_per_m": {"N": 1024, "H": 256, "B": 568, "O": 439}, "rms_displacement_along_one_axis_at_298_K_Å": {"N": 0.117, "H": 0.186, "B": 0.075, "O": 0.086}, "rms_displacement_along_one_axis_at_0_K_Å": {"N": 0.072, "H": 0.145, "B": 0.051, "O": 0.054}, "rms_displacement_by_axis_at_298_K_Å": {"N": {"a": 0.119, "b": 0.112, "c": 0.11}, "H": {"a": 0.194, "b": 0.181, "c": 0.175}, "B": {"a": 0.077, "b": 0.068, "c": 0.074}, "O": {"a": 0.086, "b": 0.077, "c": 0.086}}}, "ground_state": {"method": "r²SCAN", "program": "dft", "energy_above_hull_meV_per_atom": 0, "magnetic_order": "none"}, "notes_on_the_results": {"notes": ["The zone's boundary is listed only where a wave doubles the cell. The softest mode there has 64% of its kinetic energy on O and 24% on B. H moves furthest."]}, "run_times": {"this_property": ["r²SCAN single point, 352 runs: from 6 s (52 atoms, 32 k-points) to 38 s (104 atoms, 16 k-points) on 16 vCPUs, summing to 1.9 h.", "r²SCAN DFPT permittivity and Born charges with their ground state (52 atoms, 30 k-points, further k-points of its own for the field's response): 25 s on 16 vCPUs (Intel Xeon).", "phonopy, phonon spectrum and thermal properties from given force constants (52 atoms): 21 s on 4 vCPUs (AMD EPYC).", "phonopy, phonon density of states from given force constants (52 atoms): 7 s on 4 vCPUs (AMD EPYC).", "phonopy, phonon dispersion from given force constants (52 atoms): 3 s on 4 vCPUs (AMD EPYC).", "Together these used 30 vCPU-hours."]}}